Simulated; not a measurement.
{"formula": "CeMnSi2", "space_group": "Cmcm", "property": "relaxed structure and formation energy", "method": {"name": "r²SCAN", "program": "dft", "known_error": "On magnetic metals in our tests, it missed measured formation enthalpies by 0.08 eV per atom and volumes by 2% on average."}, "notes": ["A learned potential took the relaxation's first steps, and DFT finished it. No distortion of lower symmetry was looked for, except any that an order of spins or orbitals brings, so the crystal may be unstable against one.", "The hull is built from a list of measured and predicted phases of these elements, in the same method. Most of those were relaxed by a learned potential and then loosely by DFT, which in a few left the potential's cell as it was.", "In our tests the cohesive energies of 22 transition metals missed by 0.4 eV per atom on average, and a compound carries its elements' errors in proportion.", "The states at the Fermi level are averaged over about 0.1 eV.", "A label such as Si1 counts that element's sites, in the structure's order.", "The formation energy is relative to fcc Ce, antiferromagnetic δ-Mn (lower in r²SCAN than its usual form) and diamond Si.", "Our list of phases has no other structure of this formula, so none was compared.", "r²SCAN leaves the 4f electron of trivalent Ce at the Fermi level, which can make an insulator a metal. A partly filled 4f shell has several states in r²SCAN, and a calculation can end in one that is up to 0.1 eV per atom above the lowest.", "r²SCAN can give a metal moments that are too large, or that the real one lacks, and can choose the wrong order.", "The moment on Ce is the spin alone, without the orbital moment, which opposes the spin and is usually larger."], "structure": {"cell": {"a": 4.15, "b": 17.548, "c": 4.099}, "sites": [["Ce", "4c", 0, 0.0989, 0.25], ["Mn", "4c", 0, 0.7503, 0.25], ["Si", "4c", 0, 0.329, 0.25], ["Si", "4c", 0, 0.4668, 0.25]], "relaxed_in": "r²SCAN", "before_relaxation": {"source": "a measured one from the Crystallography Open Database", "space_group": "Cmcm", "cell": {"a": 4.103, "b": 17.489, "c": 4.027}, "sites": [["Ce", "4c", 0, 0.1013, 0.25], ["Mn", "4c", 0, 0.751, 0.25], ["Si", "4c", 0, 0.3246, 0.25], ["Si", "4c", 0, 0.465, 0.25]]}}, "values": {"formation_energy_eV_per_atom": -0.652, "energy_above_hull_meV_per_atom": 0, "cohesive_energy_eV_per_atom": 4.79, "band_gap_eV": 0.0, "states_at_fermi_level_per_eV_per_atom": 0.7, "unenhanced_sommerfeld_coefficient_mJ_per_K2_per_mol_of_atoms": 1.65, "density_g_per_cm3": 5.59, "volume_Å3_per_atom": 18.66, "magnetic_order": "antiferromagnetic", "kind_of_order_is_decided_in_this_method": true, "net_moment_μB_per_formula_unit": 0.0, "dimensions_of_bonding": 3, "is_polar": false, "nearest_neighbours_Å": {"Si–Si": 2.36, "Mn–Si": 2.48, "Ce–Si": 3.11}, "neighbours": {"Ce": "10 Si (2 at 3.11, 4 at 3.14 and 4 at 3.18 Å) and 4 Mn (2 at 3.35 and 2 at 3.37 Å)", "Mn": "4 Si (2 at 2.48 and 2 at 2.49 Å), 4 Mn at 2.92 Å and 4 Ce (2 at 3.35 and 2 at 3.37 Å)", "Si1": "1 Si at 2.42 Å, 4 Mn (2 at 2.48 and 2 at 2.49 Å) and 4 Ce at 3.18 Å", "Si2": "3 Si (2 at 2.36 and 1 at 2.42 Å) and 6 Ce (2 at 3.11 and 4 at 3.14 Å)"}, "lowest_mixture_of_other_formulas": [{"formula": "CeMn2Si2", "space_group": "I4/mmm", "share_of_atoms": 0.625, "formation_energy_eV_per_atom": -0.608, "structure_is_from": "the Materials Project"}, {"formula": "CeSi2", "space_group": "I4_1/amd", "share_of_atoms": 0.375, "formation_energy_eV_per_atom": -0.676, "structure_is_from": "the Materials Project"}], "energy_above_that_mixture_meV_per_atom": -19}, "measured": ["Measured at an unlisted temperature: a = 4.103 Å, b = 17.489 Å and c = 4.027 Å (Schobinger-Papamantellos et al., Journal of Alloys and Compounds 203, 23, 1994; COD 1528025). The relaxed volume is 3.3% larger. In the measured cell, the relaxed fractional coordinates put every atom within 0.08 Å of its measured place.", "The measured net moment is 2 μB per formula unit, extrapolated to infinite field, at 4.2 K, by magnetic measurements, on a polycrystal (quoted by Malaman et al., Journal of Magnetism and Magnetic Materials, 1990).", "The measured ordered moment of its Mn atoms is 2.24 ± 0.15 μB, at 2 K, by neutron diffraction (Malaman et al., Journal of Magnetism and Magnetic Materials, 1990).", "The measured Curie temperature of its Mn atoms is 398 K, by magnetic measurements, on a polycrystal (quoted by Malaman et al., Journal of Magnetism and Magnetic Materials, 1990).", "A measured moment includes the orbital part, which a calculation without spin–orbit coupling leaves out.", "An ordered moment that is measured by neutrons includes the orbital part, and in an antiferromagnet is lowered by zero-point fluctuations of the spins, while a calculated one is the spin within a sphere.", "Measured: net moment 0.5 μB/atom (extrapolated to infinite field, at 4.2 K, by magnetic measurements, on a polycrystal).", "Measured: saturation moment per atom 0.5 μB (powder, 4.2 K, magnetisation extrapolated to infinite field).", "Measured: volume 18.06 Å³/atom (diffraction)."], "notes_on_the_results": {"notes": ["The relaxed crystal is itself among the listed phases, one from the Materials Project, and the Materials Project or the COD lists a sample in its space group."]}, "run_times": {"relaxation_and_ground_state": ["r²SCAN single point, 46 runs: from 34 s (8 atoms, 320 k-points, light settings) to 27 min (16 atoms, 288 k-points, spin-polarised) on 4 vCPUs, summing to 2.4 h.", "r²SCAN single point, 2 runs (16 atoms, 192 k-points, spin-polarised, light settings): 33 to 71 s each on 16 vCPUs (AMD EPYC).", "r²SCAN relaxation, 11 runs (spin-polarised): from 98 s (8 atoms, 270 k-points, 6 steps) to 18 min (16 atoms, 120 k-points, 6 steps) on 4 vCPUs, summing to 62 min.", "r²SCAN relaxation, 3 runs (16 atoms, spin-polarised): from 46 s (160 k-points, 6 steps) to 87 s (147 k-points, 7 steps) on one H100 GPU, summing to 3.0 min.", "r²SCAN relaxation (8 atoms, 270 k-points, spin-polarised, 5 steps): 49 s on 16 vCPUs (AMD EPYC).", "r²SCAN single point with band energies (8 atoms, 576 k-points, bands at 254 k-points, spin-polarised): 12 s on one H100 GPU.", "Together these used 14 vCPU-hours and 3.2 min of an H100."]}}